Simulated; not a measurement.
{"formula": "Sb2S3", "space_group": "Pnma", "property": "an error bar on a formation energy", "method": {"name": "BEEF-vdW's ensemble, starting from the crystal as relaxed in r²SCAN+rVV10", "program": "VASP 6.6.1", "settings": {"compare": "elements"}, "run_in": "BEEF-vdW", "as_run": ["Energies in BEEF-vdW, by VASP. Each spread is one standard deviation over its ensemble of functionals, with the structures and densities held.", "The crystal was relaxed again in BEEF-vdW, and its volume grew by 10.6%."], "by_quantity": ["formation energy: BEEF-vdW, with its ensemble's spread"], "in_general": "The crystal, its elements and competing phases are relaxed in BEEF-vdW, a trained functional with an ensemble of variants (Wellendorff et al., 2012). Of our 124 nonmagnetic compounds, 65% had a measured enthalpy within one spread. BEEF-vdW's formation enthalpies were 0.18 eV per atom too shallow for insulators, 0.12 for carbides, nitrides and borides, and about right for intermetallics. The spread misses errors that all variants share, as in NiO. VASP gives the energies, their parts, forces and stresses, and ASE makes the ensemble's members from the parts. Our own scripts step the structures to their minima, take differences between phases, and work out the members' spread and shares."}, "notes": ["Energies in BEEF-vdW, by VASP. Each spread is one standard deviation over its ensemble of functionals, with the structures and densities held.", "It wasn't set against any competing phase."], "caution": "Some of these results are doubtful; see the notes after them.", "structure": {"cell": {"a": 11.479, "b": 3.842, "c": 11.214}, "sites": [["Sb", "4c", 0.0289, 0.25, 0.1732], ["Sb", "4c", 0.3526, 0.25, 0.965], ["S", "4c", 0.0496, 0.25, 0.6223], ["S", "4c", 0.2046, 0.25, 0.3091], ["S", "4c", 0.376, 0.25, 0.5608]], "relaxed_in": "r²SCAN+rVV10", "starting_structure": "a measured one from the Crystallography Open Database"}, "values": {"formation_energy_in_BEEF-vdW_in_eV_per_atom": "-0.282 (relaxed again to a volume 11% larger than its ground state's)", "spread_of_the_formation_energy_over_BEEF-vdW's_ensemble_in_eV_per_atom": "0.062 (relaxed again to a volume 11% larger than its ground state's)"}, "notes_on_the_results": {"notes": ["The crystal was relaxed again in BEEF-vdW, and its volume grew by 10.6%.", "Formation energy: −0.282 eV per atom, with a spread of 0.062, from rhombohedral Sb (space group R-3m) and orthorhombic S₈ (space group Fddd).", "In BEEF-vdW the crystal relaxed again to a volume 11% larger than its ground state's. So a difference from a value for the ground state's structure may be partly the structure's."], "on_the_method": {"uncertainty_of_the_calculation": {"formation energy": "0.06 eV per atom"}}}, "run_times": {"this_calculation": ["VASP, BEEF-vdW single point (20 atoms, 12 k-points, light settings): 59 s on 32 vCPUs (AMD EPYC).", "The learned potential PET-OMat, finite-difference Hessian to precondition DFT's relaxation, 2 runs (20 atoms): 12 s each on 4 vCPUs.", "VASP, BEEF-vdW relaxation, 2 runs (20 atoms): 4.6 min (40 k-points, 3 steps) and 11 min (12 k-points, 6 steps) on 32 vCPUs.", "VASP, BEEF-vdW single point with its error ensemble, 2 runs: 1.9 min (20 atoms, 40 k-points) and 2.8 min (32 atoms, 32 k-points) on 32 vCPUs.", "VASP, BEEF-vdW single point with its error ensemble (2 atoms, 12×12×12 k-mesh): 79 s on 16 vCPUs (AMD EPYC).", "Together these used 12 vCPU-hours."]}}